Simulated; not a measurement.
{"formula": "SrF2", "space_group": "Fm-3m", "property": "the gap in a hybrid whose share of exact exchange follows the crystal's screening", "method": {"name": "a dielectric-dependent hybrid, starting from the crystal as relaxed in r²SCAN", "program": "dft", "run_in": "DD-r²SCANH with spin–orbit coupling", "in_general": "DD-r²SCANH is r²SCAN with a share 1/ε∞ of exact exchange at every range. Elements beyond Ni bring spin–orbit coupling, except beside some lanthanides. Zero-point motion, narrowing wide gaps by up to 1 eV, is omitted. Allowing for both, over 39 solids (Riemelmoser et al., 2026, Nat. Commun. 17, 8323) its mean error was 0.1 eV for gaps under 4.5 eV and 0.4 above. HSE06 rivals it only below 2 eV. The DFT code gives the permittivity and the levels, and our own scripts find the band edges among them.", "caveats": ["This hybrid has no fitted number, but its authors chose r²SCAN as its base by agreement with measured band gaps, and this crystal may have been among those compared."]}, "notes": ["The DFT code calculated the crystal as relaxed in r²SCAN, with no atom moved, in the dielectric-dependent hybrid DD-r²SCANH, which here is r²SCAN with 46.3% exact exchange at every range.", "That share is the inverse of the electronic permittivity, which by perturbation theory in r²SCAN is 2.16."], "structure": {"cell": {"a": 5.791}, "sites": [["Sr", "4a", 0, 0, 0], ["F", "8c", 0.25, 0.25, 0.25]], "relaxed_in": "r²SCAN", "starting_structure": "a measured one from the Crystallography Open Database"}, "values": {"band_gap_by_DD-r²SCANH_in_eV": 12.37, "excess_of_the_least_direct_gap_over_the_band_gap_by_DD-r²SCANH_in_eV": 0.06, "electronic_permittivity_by_r²SCAN": 2.16}, "notes_on_the_results": {"notes": ["Band gap in DD-r²SCANH, with spin–orbit coupling: 12.37 eV, indirect, from X to Γ. The least direct gap is 12.42 eV, at Γ. Without the coupling the band gap is the same.", "DD-r²SCANH tends to overestimate gaps over 10 eV. In four solids to which it gives 13 to 23 eV, it lies 0.2 to 1.7 eV above the measured gaps, or 0.2 to 1.5 with zero-point motion allowed for (Riemelmoser et al., 2026, Nat. Commun. 17, 8323)."]}, "run_times": {"this_calculation": ["r²SCAN DFPT permittivity and Born charges with their ground state (3 atoms, 6×6×6 k-mesh): 5 s on 4 vCPUs (Intel Xeon).", "r²SCAN-based global hybrid single point with band energies (3 atoms, 5×5×5 k-mesh, bands at 4 k-points): 4 s on 16 vCPUs (AMD EPYC).", "r²SCAN+SOC single point with band energies (3 atoms, 5×5×5 k-mesh, with a search for the band edges over many further k-points): 8 s on 4 vCPUs (Intel Xeon).", "r²SCAN-based global hybrid+SOC single point with band energies (3 atoms, 5×5×5 k-mesh, bands at 1 k-point): 10 s on 16 vCPUs (Intel Xeon).", "Together these used 4.6 vCPU-minutes."]}}